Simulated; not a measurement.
{"formula": "ZrF4", "space_group": "I4_1/amd", "property": "relaxed structure and formation energy", "method": {"name": "r²SCAN", "program": "dft", "known_error": "On oxides and halides in our tests, it missed measured formation enthalpies by 0.07 eV per atom and volumes by 1% on average. Its competing phases and elements may have used any of our builds. Put on one zero, their energies agreed within 0.13 meV per atom in nine of ten, but about one magnetic run in fifty ended in another state."}, "notes": ["A learned potential took the relaxation's first steps, and DFT finished it. No distortion of lower symmetry was looked for, except any that an order of spins or orbitals brings, so the crystal may be unstable against one.", "The hull is built from a list of measured and predicted phases of these elements, in the same method. Most of those were relaxed by a learned potential and then loosely by DFT, which in a few left the potential's cell as it was.", "In our tests the cohesive energies of 22 transition metals missed by 0.4 eV per atom on average, and a compound carries its elements' errors in proportion.", "The formation energy is relative to ω-Zr (lower in r²SCAN than its usual form) and F₂ molecules.", "The gap of a halide in r²SCAN is typically 25 to 35% too narrow, by our tests."], "caution": "Some of these results are doubtful; see the notes after them.", "values": {"formation_energy_eV_per_atom": -3.997, "energy_above_hull_meV_per_atom": 49, "cohesive_energy_eV_per_atom": 5.84, "band_gap_eV": 6.51, "gap_is_direct": true, "least_direct_gap_eV": 6.51, "density_g_per_cm3": 4.59, "volume_Å3_per_atom": 12.11, "magnetic_order": "none", "dimensions_of_bonding": 3, "is_polar": false, "nearest_neighbours_Å": {"Zr–F": 2.06}, "neighbours": {"Zr": "8 F (4 at 2.06 and 4 at 2.19 Å)", "F": "2 Zr at 2.06 and 2.19 Å (114° apart)"}, "shortest_distances_of_other_pairs_Å": {"Zr–Zr": 3.56}, "lowest_mixture_of_other_formulas": [{"formula": "ZrF3", "space_group": "Cmmm", "share_of_atoms": 0.8, "formation_energy_eV_per_atom": -3.587, "structure_is_by_analogy": true}, {"formula": "F2", "space_group": "C2/c", "share_of_atoms": 0.2, "formation_energy_eV_per_atom": -0.048, "structure_is_from": "the Materials Project"}], "energy_above_that_mixture_meV_per_atom": -1117}, "measured": ["Measured on ZrF4 (C2/c): cohesive energy 5.85 eV per atom (heats of formation).", "Measured on ZrF4 (monoclinic, C2/c): density 4.6 g/cm³ (single crystal).", "Measured on ZrF4 (C2/c): density 4.5 g/cm³.", "Measured on ZrF4 (C2/c): formation enthalpy -445 kcal/mol (single crystal, 298 K).", "Measured on ZrF4 (monoclinic, C2/c): formation enthalpy -1911.3 kJ/mol (298 K).", "Measured on ZrF4 (P42/m): volume 12.04 Å³/atom (293 K, diffraction)."], "structure": {"origin_choice": 2, "cell": {"a": 6.532, "c": 5.676}, "sites": [["Zr", "4a", 0, 0.75, 0.125], ["F", "16h", 0, 0.0603, 0.1921]], "relaxed_in": "r²SCAN", "before_relaxation": {"source": "a calculated one from the Alexandria database", "space_group": "I4_1/amd", "origin_choice": 2, "cell": {"a": 6.629, "c": 5.795}, "sites": [["Zr", "4a", 0, 0.75, 0.125], ["F", "16h", 0, 0.0609, 0.1897]]}}, "notes_on_the_results": {"notes": ["Through its 8 F, Zr shares edges with 4 Zr.", "The crystal lies 49 meV per atom above another structure of this formula, a measured one (COD 2019609) in space group P2_1/c. That structure has a formation energy of −4.045 eV per atom and 12.0 Å³ per atom, and is listed with 20 atoms in its primitive cell. On its own mesh of k-points, that structure's gap is 6.3 eV in r²SCAN.", "No moments survive from a start with parallel spins.", "The band gap is direct, at Γ. The conduction bands are as low at a point near k = (0.12, 0.04, 0), to within 0.01 eV. Here k is in the reciprocal axes of the conventional cell."]}, "run_times": {"relaxation_and_ground_state": ["The learned potential PET-MAD, first guess at the structure, which DFT may not use (10 atoms): 14 s on 4 vCPUs (Intel Xeon).", "r²SCAN single point, 2 runs (10 atoms): 6 s (72 k-points, spin-polarised) and 8 s (7×7×7 k-mesh) on 4 vCPUs (Intel Xeon).", "r²SCAN relaxation (10 atoms, 72 k-points, 6 steps): 10 s on 4 vCPUs (Intel Xeon).", "r²SCAN single point with band energies, 2 runs (10 atoms, 72 k-points): 6 s (bands at 11 k-points) and 9 s (bands at 60 k-points) on 4 vCPUs (Intel Xeon).", "Together these used 3.5 vCPU-minutes."]}}